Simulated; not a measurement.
{"formula": "Ca2CrTiO6", "space_group": "P2_1/c", "property": "magnetic ground state among collinear orders", "method": {"name": "r²SCAN+U (U = 1 eV on Cr and 1.4 eV on Ti)", "program": "dft", "known_error": "On oxides and halides with a U in our tests, it told rightly whether a magnet has a net moment or is an antiferromagnet in 158 of 184, missed measured ordered moments by 0.3 μB on average, and gave an order to 10 of 11 that really have none. Its competing phases and elements may have used one too. Put on one zero, their energies agreed within 0.13 meV per atom in nine of ten, but about one magnetic run in fifty ended in another state."}, "notes": ["The moments are spins alone, and a site's is that within a sphere whose radius is about 0.4 of its atom's shortest bond."], "caution": "Some of these results are doubtful; see the notes after them.", "values": {"magnetic_order": "ferromagnetic", "kind_of_order_is_decided_in_this_method": true, "net_moment_μB_per_formula_unit": 2.0, "magnetisation_T": 0.22, "site_moments_μB": {"Cr": 1.68}, "list_of_orders": [{"order": "parallel spins", "energy_meV_per_magnetic_atom": 0}, {"order": "spins opposed in 3/10 of the Cr–Cr pairs at 5.34 Å and none at 5.42 Å", "energy_meV_per_magnetic_atom": 3.6}, {"order": "spins opposed in 2/5 of the Cr–Cr pairs at 5.34 Å and all at 5.42 Å", "energy_meV_per_magnetic_atom": 7.4}, {"order": "spins opposed in 3/5 of the Cr–Cr pairs at 5.34 Å and none at 5.42 Å", "energy_meV_per_magnetic_atom": 7.6}]}, "structure": {"cell": {"a": 5.324, "b": 5.418, "c": 9.209, "beta": 125.38}, "sites": [["Ca", "4e", 0.2577, 0.0403, 0.7494], ["Cr", "2a", 0, 0, 0], ["Ti", "2d", 0.5, 0, 0.5], ["O", "4e", 0.1729, 0.0159, 0.2452], ["O", "4e", 0.2527, 0.7109, 0.0392], ["O", "4e", 0.3202, 0.2075, 0.0372]], "relaxed_in": "r²SCAN+U (U = 1 eV on Cr and 1.4 eV on Ti)", "starting_structure": "a calculated one from the Alexandria database"}, "ground_state": {"method": "r²SCAN+U", "program": "dft", "energy_above_hull_meV_per_atom": 23}, "notes_on_the_results": {"notes": ["By their coarse meshes of k-points, the list's energies can be several meV off.", "This is the lowest state found from ten collinear starts. The list's distances and energies, per Cr, are from rougher runs with fewer k-points, on the structure relaxed from parallel spins. With the two compared states relaxed and with the full k-points, the best other state of short period (spins opposed in 3/5 of the pairs at 5.34 Å and all at 5.42 Å) lies 7.2 meV per Cr higher. An order that turns over less often, as with two layers up and two down, lies closer to parallel spins, at +3.7 meV per Cr with the full k-points, but isn't counted as the best other state. The list leaves out further states, from +7.6 up.", "The electrons with a U may settle in several states, and this is the lowest that a search found in this cell.", "In our tests on oxides of tetravalent or pentavalent Cr, so narrow a gap in r²SCAN with a U was typically a quarter of HSE06's. So it may be several times too narrow, though the only one that we could set against measurement was too wide."]}}